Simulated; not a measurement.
{"formula": "LaMgNiSi2", "space_group": "I-4m2", "property": "Bader charges", "method": {"name": "r²SCAN, with Bader's analysis of the density", "program": "our DFT code", "known_error": "In our tests on over 100 crystals, our DFT code's and VASP's mean charges of an element differed by 0.01 e in the median, and by about 0.3 e at most, in perchlorates, where our DFT code's match a calculation with all the electrons."}, "notes": ["A Bader charge is not an oxidation state: in a salt it's usually smaller, and in an alloy it also counts how the atoms share the space.", "Our own script averages the atoms' charges, and gives any maximum of the density on a bond between two like atoms of a non-metal or metalloid to those atoms.", "Electrons between the atoms, as in an electride, count as an atom's unless the density has a maximum there."], "structure": {"cell": {"a": 4.174, "c": 10.563}, "sites": [["La", "2a", 0, 0, 0], ["Mg", "2c", 0, 0.5, 0.25], ["Ni", "2d", 0, 0.5, 0.75], ["Si", "4e", 0, 0, 0.3856]], "relaxed_in": "r²SCAN", "starting_structure": "a calculated one from the Open Quantum Materials Database"}, "values": {"mean_charges_e": {"La": 1.44, "Mg": 1.56, "Ni": -0.55, "Si": -1.23}, "mean_basin_volumes_Å3": {"La": 21.6, "Mg": 5.6, "Ni": 17.4, "Si": 23.7}}, "ground_state": {"method": "r²SCAN", "program": "our DFT code", "energy_above_hull_meV_per_atom": 78, "magnetic_order": "none"}, "run_times": {"this_property": ["Our DFT code, r²SCAN single point with Bader charges (5 atoms, 972 k-points): 18 s on 4 vCPUs (AMD EPYC)."]}}